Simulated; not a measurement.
{"formula": "Ag2InAl", "space_group": "P4/mmm", "property": "relaxed structure and formation energy", "method": {"name": "r²SCAN", "program": "dft", "known_error": "On alloys and other crystals with few anions or none in our tests, it missed measured formation enthalpies by 0.05 eV per atom and volumes by 1.5% on average. Its competing phases and elements may have used any of our builds. Put on one zero, their energies agreed within 0.13 meV per atom in nine of ten, but about one magnetic run in fifty ended in another state."}, "notes": ["A learned potential took the relaxation's first steps, and DFT finished it. No distortion of lower symmetry was looked for, except any that an order of spins or orbitals brings, so the crystal may be unstable against one.", "The hull is built from a list of measured and predicted phases of these elements, in the same method. Most of those were relaxed by a learned potential and then loosely by DFT, which in a few left the potential's cell as it was.", "In our tests the cohesive energies of 22 transition metals missed by 0.4 eV per atom on average, and a compound carries its elements' errors in proportion.", "The states at the Fermi level are averaged over about 0.1 eV.", "The formation energy is relative to fcc Ag, tetragonal In and fcc Al.", "Our list of phases has no other structure of this formula, so none was compared."], "values": {"formation_energy_eV_per_atom": 0.018, "energy_above_hull_meV_per_atom": 74, "cohesive_energy_eV_per_atom": 2.91, "band_gap_eV": 0.0, "states_at_fermi_level_per_eV_per_atom": 0.29, "unenhanced_sommerfeld_coefficient_mJ_per_K2_per_mol_of_atoms": 0.67, "density_g_per_cm3": 7.99, "volume_Å3_per_atom": 18.58, "magnetic_order": "none", "dimensions_of_bonding": 3, "is_polar": false, "nearest_neighbours_Å": {"Ag–Al": 2.78, "In–In": 2.97}, "neighbours": {"Ag": "4 Al at 2.78 Å, 4 Ag at 2.97 Å and 4 In at 3.18 Å [cuboctahedron]", "In": "4 In at 2.97 Å and 8 Ag at 3.18 Å [cuboctahedron]", "Al": "8 Ag at 2.78 Å and 4 Al at 2.97 Å [cuboctahedron]"}, "lowest_mixture_of_other_formulas": [{"formula": "AgAl", "space_group": "Pmmn", "share_of_atoms": 0.375, "formation_energy_eV_per_atom": -0.043, "structure_is_from": "Alexandria"}, {"formula": "AgIn2", "space_group": "Fm-3m", "share_of_atoms": 0.375, "formation_energy_eV_per_atom": -0.066, "structure_is_by_analogy": true}, {"formula": "Ag3Al", "space_group": "R3", "share_of_atoms": 0.25, "formation_energy_eV_per_atom": -0.064, "structure_is_from": "the Materials Project"}], "energy_above_that_mixture_meV_per_atom": 74}, "structure": {"cell": {"a": 2.972, "c": 8.413}, "sites": [["Ag", "2g", 0, 0, 0.2829], ["In", "1c", 0.5, 0.5, 0], ["Al", "1d", 0.5, 0.5, 0.5]], "relaxed_in": "r²SCAN", "before_relaxation": {"source": "a calculated one from the Alexandria database", "space_group": "P4/mmm", "cell": {"a": 3.008, "c": 8.502}, "sites": [["Ag", "2g", 0, 0, 0.2848], ["In", "1c", 0.5, 0.5, 0], ["Al", "1d", 0.5, 0.5, 0.5]]}}, "notes_on_the_results": {"notes": ["The AgIn₂ in the mixture lies 19 meV per atom below a measured form, which is in space group I4/mcm (COD 1509415).", "No lower state came from starting with parallel spins."]}, "run_times": {"relaxation_and_ground_state": ["The learned potential PET-MAD, first guess at the structure, which DFT may not use (4 atoms): 10 s on 4 vCPUs (AMD EPYC).", "r²SCAN single point, 4 runs (4 atoms): from 3 s (432 k-points, light settings) to 8 s (128 k-points, spin-polarised) on 4 vCPUs, summing to 19 s.", "r²SCAN relaxation (4 atoms, 486 k-points, 6 steps): 16 s on 4 vCPUs (Intel Xeon).", "r²SCAN relaxation (4 atoms, 2,890 k-points, 7 steps): 15 s on 16 vCPUs (Intel Xeon).", "r²SCAN single point with band energies (4 atoms, 588 k-points, bands at 278 k-points): 5 s on 4 vCPUs (AMD EPYC).", "Together these used 7.3 vCPU-minutes."]}}